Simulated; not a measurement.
{"formula": "Bi12GeO20", "space_group": "I23", "property": "relaxed structure and ground state", "method": {"name": "HSEsol", "program": "dft", "in_general": "The crystal is relaxed with density functional theory in a plane-wave PAW code, using HSEsol, a hybrid of PBEsol with a quarter of exact exchange at short range, with spin. DFT starts from a learned potential's guess (PET-MAD or PET-OMat) where that lies near the starting structure, and from the starting structure too where the guess goes far. A few collinear magnetic orders are tried wherever a moment survives, and the relaxation keeps the starting symmetry unless such an order lowers it. All this is at 0 K, for perfectly ordered crystals, without zero-point energy, spin–orbit coupling, a Hubbard U or long-range dispersion forces. Here r²SCAN relaxes each crystal first and searches its magnetic orders. HSEsol then relaxes it again on a coarser k-mesh, and its energy is corrected to the usual mesh by the change that r²SCAN shows between the two. In HSE06, where we tested it, that leaves an error of about 2 meV per atom in an insulator, and up to 20 in a metal. Where both functionals give a crystal no moments and a gap of over 0.15 eV, and r²SCAN shows that the coarser mesh displaces its structure, that is corrected in the same way.", "caveats": ["Spin–orbit coupling, which is left out, may narrow this gap. In our tests on 266 insulators with bismuth, pooled over methods from PBE and r²SCAN to hybrids and G₀W₀, it took 0.45 eV off the gap in the median, and up to 1.7.", "HSEsol keeps HSE06's screening length, which HSE06's authors chose partly by its agreement with 13 solids' measured band gaps, and this crystal may have been among them."]}, "structure": {"cell": {"a": 10.074}, "sites": [["Bi", "24f", 0.0165, 0.1753, 0.6809], ["Ge", "2a", 0, 0, 0], ["O", "8c", 0.1008, 0.1008, 0.1008], ["O", "8c", 0.3058, 0.3058, 0.3058], ["O", "24f", 0.0129, 0.3659, 0.252]], "relaxed_in": "HSEsol", "starting_structure": "a measured one from the Crystallography Open Database", "before_relaxation": {"space_group": "I23", "cell": {"a": 10.145}, "sites": [["Bi", "24f", 0.0157, 0.1759, 0.6816], ["Ge", "2a", 0, 0, 0], ["O", "8c", 0.0977, 0.0977, 0.0977], ["O", "8c", 0.3019, 0.3019, 0.3019], ["O", "24f", 0.0145, 0.3655, 0.2477]]}}, "values": {"volume_Å3_per_atom": 15.49, "density_g_per_cm3": 9.42, "formation_energy_eV_per_atom": -1.251, "band_gap_eV": 3.58, "least_direct_gap_eV": 3.94, "magnetic_order": "none"}, "measured": ["Measured at an unlisted temperature: a = 10.145 Å (Abrahams et al., Journal of Chemical Physics 47, 4034, 1967; COD 1534137). The relaxed volume is 2.1% smaller. In the measured cell, the relaxed fractional coordinates put every atom within 0.07 Å of its measured place. One Ge atom's 4 nearest O in the measured crystal lie at a mean of 1.72 Å, and in the relaxed one the same atoms lie at a mean of 1.76 Å. Either the calculation or the measurement may be at fault, since published coordinates are often much less sure than the cell."], "notes_on_the_results": {"notes": ["Relaxed Bi₁₂GeO₂₀: space group I23, 33 atoms in the primitive cell, 15.49 Å³ per atom, 9.42 g/cm³", "Neighbours: Bi has 5 O (3 at 2.06 to 2.20 and 2 at 2.58 to 2.61 Å) [1 more O at 3.07 Å]. Ge has 4 O at 1.76 Å [GeO₄ tetrahedron]. O1 has 1 Ge at 1.76 Å and 3 Bi at 2.61 Å. O2 has 3 Bi at 2.20 Å. O3 has 3 Bi (1 at 2.06, 1 at 2.19 and 1 at 2.58 Å, the nearest two 120° apart). The shortest Bi–Bi distance is 3.55 Å and Bi–Ge 3.67 Å.", "Formation energy: −1.251 eV per atom, from rhombohedral Bi (space group R-3m), Ge (space group Fd-3m) and O₂ molecules.", "Magnetism: no moments.", "r²SCAN had relaxed the crystal to 16.04 Å³ per atom.", "Band gap (HSEsol): 3.58 eV, indirect, from Γ to H. The least direct gap is 3.94 eV, at a point near k = (0.56, 0, 0). Spin–orbit coupling, which is left out, may narrow this gap. In our tests on 266 insulators with bismuth, pooled over methods from PBE and r²SCAN to hybrids and G₀W₀, it took 0.45 eV off the gap in the median, and up to 1.7. On this structure r²SCAN's gap is 3.00 eV, and its least direct gap is 3.35 eV. Here k is in the reciprocal axes of the conventional cell."]}, "run_times": {"this_calculation": ["r²SCAN single point, 2 runs (33 atoms, 3×3×3 k-mesh): 27 s and 85 s (spin-polarised) on 4 vCPUs.", "r²SCAN single point (33 atoms, 5×5×5 k-mesh): 15 s on 16 vCPUs (AMD EPYC).", "r²SCAN relaxation, 2 runs (33 atoms): 31 s (5×5×5 k-mesh, 2 steps) and 46 s (3×3×3 k-mesh, 7 steps) on 16 vCPUs (Intel Xeon).", "HSEsol relaxation (33 atoms, 3×3×3 k-mesh, 7 steps): 8.5 min on 16 vCPUs (AMD EPYC).", "r²SCAN single point with band energies, 3 runs (33 atoms, 3×3×3 k-mesh): from 25 s (bands at 33 k-points) to 54 s (bands at 25 k-points) on 16 vCPUs, summing to 2.0 min.", "HSEsol single point with band energies (33 atoms, 3×3×3 k-mesh, bands at 2 k-points): 88 s on 16 vCPUs (AMD EPYC).", "Together these used 3.7 vCPU-hours."]}}